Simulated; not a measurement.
{"formula": "CoAs", "space_group": "P6_3/mmc", "property": "plasma frequency and Fermi velocity", "method": {"name": "r²SCAN", "program": "The DFT code and BoltzTraP2 26.3.1", "known_error": "In our tests on 28 metals, its plasma frequencies missed the measured ones by 13% in the median and were mostly too high, most of all in the magnets Fe and FeSn, at 1.7 and 2.6 times the measured."}, "notes": ["BoltzTraP2 interpolated the bands from 798 irreducible k-points. The sums over the Fermi surface are at 300 K, without spin–orbit coupling, averaged over magnetic domains. The plasma frequency is Drude's, unscreened. All electrons are taken to have one mean free path λ, which isn't calculated. Correlations that make electrons heavier are left out.", "These are the figures of the magnetic order that is given, and can change much with that order.", "The remaining notes are on the crystal's structure and ground state.", "r²SCAN puts the magnetic metals Cr, Fe and Co too low in energy beside many of their compounds, so one that has been made can seem unstable, most of all where that element is among its competing phases."], "caution": "The crystal's structure or ground state is in some doubt; see the notes after the results.", "values": {"plasma_frequency_eV": 4.52, "rms_fermi_velocity_1e5_m_per_s": 4.67, "resistivity_times_mean_free_path_1e-16_ohm_m2": 11.6, "lowest_plasma_frequency_eV": 4.26, "highest_plasma_frequency_eV": 4.64, "resistivity_times_mean_free_path_along_best_axis_1e-16_ohm_m2": 10.7, "resistivity_times_mean_free_path_along_worst_axis_1e-16_ohm_m2": 14.0}, "structure": {"cell": {"a": 3.541, "c": 4.989}, "sites": [["Co", "2a", 0, 0, 0], ["As", "2c", "1/3", "2/3", 0.25]], "relaxed_in": "r²SCAN", "starting_structure": "a calculated one from the Materials Project"}, "ground_state": {"method": "r²SCAN", "program": "dft", "energy_above_hull_meV_per_atom": 43, "magnetic_order": "antiferromagnetic"}, "notes_on_the_results": {"notes": ["The plasma frequency is 4.64 eV in the ab plane and 4.26 along c, with a root mean square of 4.52. On their own k-mesh, these sums have 0.49 states per eV and atom at the Fermi level.", "The resistivity times λ is 10.7 × 10⁻¹⁶ Ω m² in the ab plane and 14.0 along c, with a harmonic mean of 11.6.", "The remaining notes are on the crystal's structure and ground state.", "Another structure of this formula, a measured one (COD 9007662) in space group Pnma, lies 26 meV per atom below the crystal.", "DFT often gives a metal weak moments that the real one lacks, so this one's may not be real.", "In its magnetic order, a distortion strains the crystal by up to 0.2%, which is averaged out in the structure that is given."]}, "run_times": {"this_property": ["r²SCAN single point with band energies, 6 runs (8 atoms, 2,600 k-points, spin-polarised): from 25 s (bands at 399 k-points) to 32 s (bands at 315 k-points) on 16 vCPUs (AMD EPYC), summing to 2.9 min.", "BoltzTraP2, band interpolation and Boltzmann transport, 3 runs (8 atoms, 16 bands): from 8 s (132 irreducible k-points) to 11 s (798 irreducible k-points) on 4 vCPUs (AMD EPYC), summing to 28 s.", "Together these used 48 vCPU-minutes."]}}